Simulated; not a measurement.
{"guest": "C", "face": "IrSi(011)", "about": "C in place of Ir, from the face inwards. That bears on whether it gathers at the face of a growing film of IrSi, or is buried in it. The face was cut from the crystal with a = 5.56, b = 3.29, c = 6.27 Å, with Si outermost.", "method": "Plane-wave PAW DFT in VASP 6.6.1, with its usual datasets at 450 eV. rev-vdW-DF2 made the structures, from the proposals of the learned potential PET-MAD. RPBE, BEEF-vdW and r²SCAN+rVV10 are single points on those, with all lengths scaled to each one's own lattice. The face is an ideal one, in a small cell with no other defect, and energies are electronic unless they say otherwise. The slab is Ir32Si32, 10.3 Å thick with its lowest 20 atoms held, in a cell of 0.79 nm² by 24.1 Å. Its k-mesh is 3×3 for structures and 4×4 shifted for energies, which are extrapolated from a Gaussian smearing of 0.2 eV, and have a dipole correction. The slab's runs have no spin, and each state was tested for a magnet from one start in rev-vdW-DF2. Against rev-vdW-DF2's, lengths are +0.6% in RPBE, +0.3% in BEEF-vdW, -0.5% in r²SCAN+rVV10. The guest is counted from CH4 less 2 H2, in the gas, and the atom that it replaces from solid Ir, which needn't be in equilibrium with this compound.", "search": "One Ir atom was replaced in each of 3 of its planes. At each site, PET-MAD relaxed 32 starts up to 1.5 Å off the site, and DFT the lowest one or two that stayed within 2.4 Å of it and left the other atoms on theirs. Any structure in which whole planes of the film had slid was set aside, even if lower, since these values are for the unfaulted film. The guest may be lower between the atoms, on top of the face, or where a neighbour has filled the site, none of which is sought here, and nor is any barrier.", "known_errors": ["Our check against measurements, mostly quoted ones, had only lone atoms in pure metals, with no halogen and only two on a lattice site. It added the interstitials' zero-point energies. For the deepest H's energy against the enthalpy of solution in the bulk, in 14 cases (H), rev-vdW-DF2 was off by a mean 0.11 eV (24% of their mean size), and by 21% in the changes between them, which met our mark. The first figure is 42% in RPBE, 52% in BEEF-vdW and 23% in r²SCAN+rVV10. For the face's state against the deepest, beside the enthalpy of segregation, in 15 cases (C, S, Si and H), rev-vdW-DF2 was off by a mean 0.29 eV (23% of their mean size), and by 56% in the changes between them, which missed our mark. The first figure is 25% in RPBE, 25% in BEEF-vdW and 30% in r²SCAN+rVV10. Those on a lattice site were off by 0.70 eV (50%) and 0.75 eV (79%), against measurements that we had marked beforehand as weak.", "In random samples, the differences between a case's states and tops moved by a mean 0.01 eV (1% of their mean size) and at most 0.10 eV, in 174 cases, with two more k-points each way in rev-vdW-DF2. Lone atoms' formation energies then moved by a mean 0.01 eV (1% of their mean size) and at most 0.14 eV, in 171 cases. The Bader charges' grid wasn't tested.", "Our DFT code, a second code with its own datasets, differed on the energies between states and tops by a mean 0.02 eV (1% of their mean size) and at most 0.14 eV, in 122 cases, and in r²SCAN+rVV10 by a mean 0.02 eV (1% of their mean size) and at most 0.15 eV, in 122 cases. It didn't repeat the formation energies.", "On lattice sites, a larger slab moved those differences in rev-vdW-DF2 by a mean 0.11 eV (13% of their mean size) and at most 0.53 eV, in 18 cases, and the formation energies by a mean 0.09 eV (5% of their mean size) and at most 0.59 eV, in 20 cases.", "Between the atoms, a larger slab moved those differences in rev-vdW-DF2 by a mean 0.08 eV (4% of their mean size) and at most 0.37 eV, in 9 cases, and the formation energies by a mean 0.05 eV (4% of their mean size) and at most 0.20 eV, in 9 cases.", "With three times the starts, on the same potential, 1 of 119 states and 1 of 15 tops were new or over 0.05 eV lower."], "sites": [{"site_under_the_outermost_atoms_Å": 0.6, "the_guest_lies": "beside or over the vacancy, rather than in it", "formation_energy_eV": {"rev-vdW-DF2": 3.86, "RPBE": 4.29, "BEEF-vdW": 4.07, "r²SCAN+rVV10": 4.28, "range": "0.43 eV, 10% of their mean size", "signs": "agree"}, "energy_over_that_at_3.5_Å_eV": {"rev-vdW-DF2": -0.19, "RPBE": -0.22, "BEEF-vdW": -0.22, "r²SCAN+rVV10": -0.21, "range": "0.03 eV, 14% of their mean size", "signs": "agree"}, "in_rev-vdW-DF2": {"move_off_the_site_Å": 1.54, "height_over_the_clean_face's_outermost_atoms_Å": -0.22, "nearest_neighbours_Å": {"Si": [1.85, 1.94], "Ir": [1.92]}, "bader_charge_e": -1.44, "largest_move_of_a_film_atom_Å": 0.44, "it_and_its_neighbours_Å": "C 0.00 0.00 -0.22; Si -0.50 -1.77 -0.06; Ir 0.58 1.81 -0.51; Si 1.02 -0.58 -1.76"}}, {"site_under_the_outermost_atoms_Å": 0.8, "the_guest_lies": "beside or over the vacancy, rather than in it", "formation_energy_eV": {"rev-vdW-DF2": 3.93, "RPBE": 4.34, "BEEF-vdW": 4.12, "r²SCAN+rVV10": 4.35, "range": "0.42 eV, 10% of their mean size", "signs": "agree"}, "energy_over_that_at_3.5_Å_eV": {"rev-vdW-DF2": -0.12, "RPBE": -0.17, "BEEF-vdW": -0.17, "r²SCAN+rVV10": -0.14, "range": "0.05 eV, 33% of their mean size", "signs": "agree"}, "in_rev-vdW-DF2": {"move_off_the_site_Å": 1.59, "height_over_the_clean_face's_outermost_atoms_Å": -0.1, "nearest_neighbours_Å": {"Si": [1.84, 1.93], "Ir": [1.93]}, "bader_charge_e": -1.46, "largest_move_of_a_film_atom_Å": 0.29, "it_and_its_neighbours_Å": "C 0.00 0.00 -0.10; Si -1.62 -0.85 0.05; Si -0.69 0.79 -1.72; Ir 1.62 1.02 -0.39"}}, {"site_under_the_outermost_atoms_Å": 3.5, "the_guest_lies": "beside or over the vacancy, rather than in it", "formation_energy_eV": {"rev-vdW-DF2": 4.05, "RPBE": 4.5, "BEEF-vdW": 4.29, "r²SCAN+rVV10": 4.49, "range": "0.45 eV, 10% of their mean size", "signs": "agree"}, "in_rev-vdW-DF2": {"move_off_the_site_Å": 0.95, "height_over_the_clean_face's_outermost_atoms_Å": -3.7, "nearest_neighbours_Å": {"Si": [1.88, 1.92, 1.93, 2.14], "Ir": [2.19]}, "bader_charge_e": -2.26, "largest_move_of_a_film_atom_Å": 1.11, "it_and_its_neighbours_Å": "C 0.00 0.00 -3.70; Si -1.26 1.08 -2.82; Si 0.13 0.32 -5.59; Si 1.45 -0.66 -2.61; Si -0.01 -2.03 -4.40; Ir 1.25 1.80 -3.65"}}], "doubts": ["Some of these results are doubtful; see the notes after them."], "notes_on_the_results": {"doubts": ["The state at 3.5 Å has a whole plane of the film shifted sideways by 0.3 Å, so its energy may depend on the slab's size."]}, "run_times": ["rev-vdW-DF2 single points on a crystal at several volumes in VASP, 2 runs (1 to 8 atoms): 359 to 931 s each on 16 vCPUs (AMD EPYC).", "RPBE single points on a crystal at several volumes in VASP, 2 runs (1 to 8 atoms): 35 to 225 s each on 16 vCPUs (AMD EPYC).", "BEEF-vdW single points on a crystal at several volumes in VASP, 2 runs (1 to 8 atoms): 226 to 875 s each on 16 vCPUs (AMD EPYC, Intel Xeon).", "r²SCAN+rVV10 single points on a crystal at several volumes in VASP, 2 runs (1 to 8 atoms): 80 to 589 s each on 16 vCPUs (AMD EPYC).", "a search with the learned potential PET-MAD, 4 runs (64 atoms): 50 to 82 s each on 16 vCPUs (AMD EPYC).", "rev-vdW-DF2 relaxation of a slab in VASP, with the learned potential PET-MAD choosing the steps, 8 runs (64 atoms): 644 to 1,720 s each on 16 vCPUs (AMD EPYC, Intel Xeon).", "rev-vdW-DF2 single point on a slab in VASP, with Bader's charges by critic2, 4 runs (64 atoms): 451 to 670 s each on 16 vCPUs (AMD EPYC, Intel Xeon).", "RPBE, BEEF-vdW and r²SCAN+rVV10 single points on a slab in VASP, 4 runs (64 atoms): 1,729 to 4,632 s each on 16 vCPUs (AMD EPYC, Intel Xeon).", "rev-vdW-DF2 test for spin in VASP, 4 runs (64 atoms): 866 to 1,241 s each on 16 vCPUs (AMD EPYC, Intel Xeon).", "rev-vdW-DF2 relaxation of a molecule, and its single points in four functionals, in VASP, 2 runs (2 to 5 atoms): 132 to 153 s each on 16 vCPUs (AMD EPYC)."]}